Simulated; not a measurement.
{"formula": "CeIrH6", "space_group": "R-3m", "property": "electric field gradients and quadrupole couplings", "method": {"name": "r²SCAN", "program": "dft", "known_error": "These runs use the DFT code's usual PAW data, as the ground state did."}, "notes": ["The gradients are for atoms at rest. Vzz is the tensor's principal value of largest size. A coupling is the size of eQVzz/h, for the isotope's tabulated quadrupole moment Q (Stone, IAEA, INDC(NDS)-0833, 2021).", "Spin–orbit coupling is left out, which can move the gradients at and beside Ce and Ir. In our tests it moved some heavy elements' by next to nothing, and Bi's in Bi₂Se₃ by over half.", "The gradients are those of the magnetic state, whose order, uneven filling of the orbitals or slight distortion can give a site a gradient or an asymmetry that the structure's symmetry forbids. Where it makes a site's atoms differ, the largest is given. An NQR line leaves out the hyperfine field of that order, which would split it.", "Our tests had no ²H.", "The remaining notes are on the crystal's structure and ground state.", "r²SCAN leaves the 4f electron of trivalent Ce at the Fermi level, which can make an insulator a metal. A partly filled 4f shell has several states in r²SCAN, and a calculation can end in one that is up to 0.1 eV per atom above the lowest.", "r²SCAN can choose the wrong magnetic order, or give one to a crystal that really has none."], "caution": "The crystal's structure or ground state is in some doubt; see the notes after the results.", "values": {"sites": {"Ce": {"Vzz_1e21_V_per_m2": null}, "Ir": {"Vzz_1e21_V_per_m2": -3.89, "asymmetry": 0.0, "Vzz_axis": "along c", "isotope": "191Ir", "quadrupole_coupling_size_MHz": 76.7, "highest_NQR_line_MHz": 38.3}, "H": {"Vzz_1e21_V_per_m2": 1.19, "asymmetry": 0.27, "isotope": "2H", "quadrupole_coupling_size_MHz": 0.083, "highest_NQR_line_MHz": 0.068}}}, "structure": {"cell": {"a": 4.625, "c": 11.838}, "sites": [["Ce", "3a", 0, 0, 0], ["Ir", "3b", 0, 0, 0.5], ["H", "18h", 0.1609, 0.8391, 0.2433]], "relaxed_in": "r²SCAN", "starting_structure": "a calculated one from the Open Quantum Materials Database"}, "ground_state": {"method": "r²SCAN", "program": "dft", "energy_above_hull_meV_per_atom": 0, "magnetic_order": "ferromagnetic", "kind_of_order_is_decided_in_this_method": false}, "notes_on_the_results": {"notes": ["In 10²¹ V/m², Vzz comes out as +8.81 (asymmetry 0.00) at Ce. That isn't given as a value, since the f shell may be partly filled, and this calculation can't be relied on for which of its orbitals are filled.", "By Löwdin's projections in the DFT code, Ir's d orbitals hold 7.95 electrons, and dxy + dx²−y² − (dxz + dyz)/2 − dz² is −0.06, with z along the axis of Vzz. These counts move charge from anions to cations, so they compare only between sites with like neighbours, and to about 0.03 electron. A positive imbalance makes Vzz more positive, but uneven p orbitals, which aren't counted, often outweigh it.", "The gradient at Ir is less sure than the known error says.", "The remaining notes are on the crystal's structure and ground state.", "The magnetic order is undecided, since the lowest states are too close to rank with confidence.", "Beside the open 4f shell of trivalent Ce, the gap in r²SCAN usually opens at the 4f levels, and one of this size was typically a third of HSE06's in our tests."]}, "run_times": {"this_property": ["r²SCAN single point with electric field gradients (8 atoms, 8×8×8 k-mesh, spin-polarised): 17 s on 4 vCPUs (Intel Xeon).", "r²SCAN single point (8 atoms, 8×8×8 k-mesh, spin-polarised): 17 s on 4 vCPUs (AMD EPYC).", "Together these used 2.3 vCPU-minutes."]}}